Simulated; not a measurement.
{"formula": "W2C", "space_group": "Pbcn", "property": "lattice thermal conductivity", "of": {"temperature_K": 300}, "method": {"name": "the phonons' Boltzmann equation with three-phonon, four-phonon and isotope scattering but none by electrons, and wave-like tunnelling between branches, on forces from r²SCAN", "program": "The DFT code, phono3py 4.13 and FourPhonon 1.3, with our own scripts for the force constants", "known_error": "In our test on six metals, against the lattice's part in published calculations that have the electrons' scattering, three came within 15% and three were about 2 to 4 times too high, and four carbides and nitrides that we checked for their high values were 4 to 9 times too high."}, "notes": ["The conductivity is a mean over directions, for the perfect lattice as it is at 0 K, whether or not that survives to this temperature.", "The force constants were fitted to the forces in 118 randomly displaced supercells, without the long-range forces of Born charges, which need a gap.", "In r²SCAN the crystal has no gap, or one of under 0.1 eV. Heat that electrons carry, which is most of a good metal's, is left out, and so is their scattering of phonons. In our test, InAs, InSb and black phosphorus, whose calculated gaps are under 0.1 eV, came within 13% of their measured conductivities. Cu, TiC and θ-TaN came within 15% of the lattice's part in published calculations that have that scattering, but W was 4 times as high. Al was about 2 to 3.5 times as high as published even without it. TiN, HfN, TaC and NbC, which were checked for their high values, were 4 to 9 times as high as published lattice parts.", "The strongest bonds set the cubic forces' share, which says little of a loosely held atom.", "The carriers' medians are weighted by the heat that each mode carries, and that of the free path needn't be the product of the other two. These medians follow whichever modes still carry the heat, so more scattering can raise them.", "Branches are counted from the lowest at each wavevector.", "The phonons' mesh has 693 wavevectors, and a listed mode's share of the heat is that of all its equivalent wavevectors together. The modes nearest Γ also stand for the longer waves that the mesh misses, so their shares, and those of the lowest frequencies, depend on the mesh.", "The grains' walls are taken to scatter every phonon.", "The heat capacity and the diffusivity too are the vibrations' alone.", "The supercells' electrons are smeared by 0.2 eV, which weakens any anomaly that comes from the Fermi surface.", "Wavevectors q are in the reciprocal axes of the conventional cell.", "The values leave out spin–orbit coupling."], "caution": "Some of these results are doubtful; see the notes after them.", "values": {"conductivity_W_per_m_K": 18, "conductivity_by_axis_W_per_m_K": {"a": 16, "b": 18, "c": 20}, "isotopically_pure_conductivity_W_per_m_K": 20, "conductivity_in_100_nm_grains_W_per_m_K": 11, "lattice_thermal_diffusivity_mm2_per_s": 6.8, "isochoric_heat_capacity_MJ_per_m3_K": 2.63, "heat_carriers": {"median_free_path_nm": 55, "median_speed_km_per_s": 2.0, "median_lifetime_ps": 35, "percent_of_heat_capacity_that_carries_half_the_heat": 3.4}, "frequency_below_which_heat_is_carried_cm-1": {"50%": 90, "90%": 169}, "percent_of_heat_by_frequency_cm-1": {"0 to 40": 10, "40 to 60": 14, "60 to 80": 14, "80 to 100": 22, "100 to 120": 9, "120 to 140": 9, "140 to 160": 7, "160 to 180": 7, "180 to 200": 5, "over 200": 3}, "percent_of_heat_by_branch": {"1": 19, "2": 18, "3": 23, "4": 2, "5": 2, "6": 2, "7 to 36": 34}, "modes_that_carry_the_most_heat": [{"branch": 3, "at": "q = (1/11, 1/7, 1/9)", "equivalent_wavevectors": 8, "frequency_cm-1": 71, "speed_km_per_s": 5.0, "lifetime_ps": 37, "percent_of_heat": 2.4}, {"branch": 3, "at": "q = (1/11, 0, 1/9)", "equivalent_wavevectors": 4, "frequency_cm-1": 57, "speed_km_per_s": 5.4, "lifetime_ps": 42, "percent_of_heat": 1.7}, {"branch": 3, "at": "q = (0, 1/7, 1/9)", "equivalent_wavevectors": 4, "frequency_cm-1": 60, "speed_km_per_s": 5.3, "lifetime_ps": 39, "percent_of_heat": 1.6}, {"branch": 3, "at": "q = (1/11, 0, 0)", "equivalent_wavevectors": 2, "frequency_cm-1": 37, "speed_km_per_s": 5.6, "lifetime_ps": 69, "percent_of_heat": 1.5}, {"branch": 3, "at": "q = (1/11, 1/7, 0)", "equivalent_wavevectors": 4, "frequency_cm-1": 60, "speed_km_per_s": 5.4, "lifetime_ps": 35, "percent_of_heat": 1.5}, {"branch": 3, "at": "q = (0, 1/7, 0)", "equivalent_wavevectors": 2, "frequency_cm-1": 45, "speed_km_per_s": 5.5, "lifetime_ps": 42, "percent_of_heat": 1.2}, {"branch": 2, "at": "q = (0, 0, 1/9)", "equivalent_wavevectors": 2, "frequency_cm-1": 24, "speed_km_per_s": 3.3, "lifetime_ps": 130, "percent_of_heat": 1.2}, {"branch": 3, "at": "q = (0, 0, 1/9)", "equivalent_wavevectors": 2, "frequency_cm-1": 41, "speed_km_per_s": 5.6, "lifetime_ps": 43, "percent_of_heat": 1.1}], "heat_capacity_weighted_anharmonic_linewidth_percent_of_frequency": 0.2, "cubic_forces_at_classical_thermal_displacements_percent_of_harmonic": 13, "four_phonon_percent_of_heat_carrying_phonons_scattering": 7, "tunnelling_percent_of_conductivity": 0}, "measured": ["Measured on W2C (phase not stated): thermal conductivity 29 W/(m K) (298 K).", "Measured on W2C (hexagonal): thermal conductivity 30.1 W/(m K).", "Measured on W2C (hexagonal): thermal conductivity 29.31 W/(m K).", "Measured on W2C (phase not stated): thermal conductivity 29.33 W/(m K) (298 K)."], "structure": {"cell": {"a": 4.716, "b": 6.079, "c": 5.207}, "sites": [["W", "8d", 0.244, 0.1232, 0.0811], ["C", "4c", 0, 0.3788, 0.25]], "relaxed_in": "r²SCAN", "starting_structure": "a calculated one from the Materials Project"}, "ground_state": {"method": "r²SCAN", "program": "dft", "energy_above_hull_meV_per_atom": 110, "magnetic_order": "none"}, "notes_on_the_results": {"notes": ["Its phonons live so long that scattering by electrons, which is left out, may well dominate. So the conductivity may be several times too high, and fall too fast with temperature.", "The conductivity would be 9% higher without four-phonon scattering, and unchanged in the relaxation-time approximation.", "Our own correction for the longest sound waves, which phono3py's mesh samples poorly, gives 8% of the conductivity.", "A separate calculation of its harmonic spectrum, by frozen waves, found no imaginary mode at its own wavevectors."]}, "run_times": {"this_property": ["Drawing of randomly displaced supercells: 2 s on 4 vCPUs (AMD EPYC).", "r²SCAN single point, 122 runs: from 14 s (36 atoms, 40 k-points) to 91 s (60 atoms, 80 k-points) on 16 vCPUs (AMD EPYC), summing to 65 min.", "phono3py and FourPhonon, phonon Boltzmann transport with three-phonon scattering and randomly sampled four-phonon processes, after a fit of force constants to given forces (12 atoms, 693 three-phonon q-points): 2.8 min on 16 vCPUs (AMD EPYC).", "Together these used 18 vCPU-hours."]}}